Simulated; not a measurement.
{"formula": "Sn3P4", "space_group": "R-3m", "property": "orbital make-up of the electronic states", "method": {"name": "r²SCAN+rVV10, with Löwdin's projections of the states", "program": "our DFT code", "known_error": "In our tests on 61 crystals, our DFT code and VASP agreed within 0.05 eV on a centre and 1 point on a share nine times in ten, but another choice of orbitals often changes a share by 10 to 60% of itself, and typically moves a centre by 0.1 eV, or by 0.3 for an early metal's d and 0.7 for a metal's p."}, "notes": ["Our DFT code projects the states on free atoms' orbitals, made orthogonal by Löwdin's method, and our own script averages over energy, so counts and shares are approximate.", "A shell's centre is the mean energy of the middle 80% of its filled states, over all its element's atoms, and its marks are the means around their 10% and 90% points. Its count includes its share of the bonds, so a formally empty shell has one too.", "Energies are from the Fermi level, and states are counted down to −17 eV. A shell may have gaps between its marks, so its centre is a mean and needn't be a level. Weight in a distant band can pull a mark far out, and the centre too.", "Densities of states are of both spins, and are converged to about 5%, except beside narrow peaks and in dips. Those at the Fermi level are averaged over about 0.1 eV, so beside a steep edge they take in its tail.", "The rest of the states lies in shells that aren't named, such as most elements' outer s, or in no orbital, as between the atoms.", "These states are calculated without spin–orbit coupling, which would split Sn 5p."], "structure": {"cell": {"a": 4.074, "c": 34.93}, "sites": [["Sn", "3a", 0, 0, 0], ["Sn", "6c", 0, 0, 0.1336], ["P", "6c", 0, 0, 0.3709], ["P", "6c", 0, 0, 0.4323]], "relaxed_in": "r²SCAN+rVV10", "starting_structure": "a calculated one from the Alexandria database"}, "values": {"filled_shells": {"Sn 5s": {"electrons_per_atom": 1.5, "centre_eV": -7.42, "lower_mark_eV": -11.7, "upper_mark_eV": -1.9}, "Sn 5p": {"electrons_per_atom": 2.2, "centre_eV": -4.56, "lower_mark_eV": null, "upper_mark_eV": -1.4}, "P 3p": {"electrons_per_atom": 3.6, "centre_eV": -4.11, "lower_mark_eV": -8.8, "upper_mark_eV": -1.1}}, "states_at_the_fermi_level_per_eV_per_atom": 0.21, "mean_states_per_eV_per_atom_in_ranges_from_the_fermi_level": {"−1.5 to 0 eV": 0.31, "−0.3 to 0 eV": 0.17, "0 to 0.3 eV": 0.24, "0 to 1.5 eV": 0.35}, "shares_at_the_fermi_level_percent": {"P 3p": 44, "Sn 5s": 25, "Sn 5p": 18, "the rest": 13}, "states_at_the_fermi_level_per_eV_per_atom_of_its_element": {"Sn 5s": 0.12, "Sn 5p": 0.091, "P 3p": 0.16}}, "ground_state": {"method": "r²SCAN+rVV10", "program": "our DFT code", "energy_above_hull_meV_per_atom": 94, "magnetic_order": "none"}, "notes_on_the_results": {"notes": ["Part of Sn 5p lies far down, among the s bands, which pull its lower mark down to −11.2 eV, so that isn't given as a value.", "Within 1.5 eV of the Fermi level the density of states, per eV and atom and averaged over about 0.1 eV, is highest (0.65) at +1.35 eV. Within 1.5 eV of the Fermi level it is lowest (0.15) at −0.30 eV."]}, "run_times": {"this_property": ["Our DFT code, r²SCAN+rVV10 single point with density of states (7 atoms, 10×10×10 k-mesh, 19×19×19 k-mesh for the density of states): 22 s on 16 vCPUs (AMD EPYC)."]}}